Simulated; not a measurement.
{"material": "amorphous SiO₂/largely crystalline HfO₂ with an oxide layer of 50% Eu and 50% Zr", "family": "dipole layers between amorphous silica and largely crystalline hafnia", "design": {"dopant": "Zr", "codopant": "Eu", "share": 50}, "added_cations_1e14_per_cm2": {"Eu": 3.63, "Zr": 3.63}, "method": "Learned potentials made this structure. NEP89 quenched the two films, and PET-MAD relaxed them, and then, with every mass set to 25 u, melted the middle of the stack at 5000 K, held it at 3200 K for 4.5 ps, cooled it to 1400 K in 9 ps and then to 100 K, and relaxed it. r²SCAN in VASP at 420 eV (PAW, Γ point, dipole correction) then relaxed it for up to 12 steps, towards 0.12 eV/Å. Atoms tagged 0 stayed where the potentials put them, and those tagged 2 moved as one body. A threshold shift is the vacuum step of a blank, which is the same stack with a layer of HfO₂, less this stack's. The learned potential is poor for open 4f shells, so it melted Y in place of Eu, and only the DFT relaxation tells the two apart. There Eu is trivalent, with its 4f electrons held in the core, so their levels are left out of the gap. Our DFT code has no PAW file of Eu, Gd or Yb with 4f in the core, so VASP calculated these cells. The undoped ones are our DFT code's.", "check_against_measurements": "This method missed its check: for six elements, differences between mean shifts were 0.32 V off, where 0.25 was allowed and predicting no change gives 0.44. That supports a large change's direction, and not its size. The other quantities are unchecked. No measured shift was compared for Eu. No measured shift was compared for Zr.", "limits": "There is no silicon channel, gate metal or fixed charge, and the layer was put at the interface by hand. The potentials have no explicit long-range electrostatics. PET-MAD's energies favour large dipoles more than r²SCAN's do, so it probably exaggerates differences between layers. The slab's free faces can set its gap. The melt's height is fixed by an assumed volume for each oxide, which the added thickness mostly repeats.", "note": "This is one small glass. Its step scatters from glass to glass by 0.6 to 1.2 V, depending on the layer, so only the mean of many is a prediction. A state's shares are of its weight inside VASP's PAW spheres, and another division would give other shares.", "zero_of_the_shifts": "The blank only adds HfO₂ to HfO₂, which should shift nothing, yet its vacuum step lies 0.26 ± 0.05 V from that of the stack with no layer, for an unknown cause. So the zero of these shifts is unsure by about that much, and those from the blank were mostly more negative than the measured ones.", "threshold_shift_of_all_cells_V": {"mean": -0.274, "standard_error": 0.07, "cells": 127, "mean_from_the_stack_with_no_layer": -0.013}, "r2SCAN": {"vacuum_step_hafnia_less_silica_eV": -1.12, "slab_gap_eV": 4.449, "highest_filled_state_shares": {"O": 0.9, "Si": 0.0, "Hf": 0.02, "Eu": 0.06, "Zr": 0.02}, "lowest_empty_state_shares": {"O": 0.15, "Si": 0.0, "Hf": 0.63, "Eu": 0.04, "Zr": 0.18}, "threshold_shift_V": -0.146, "largest_force_left_eV_per_angstrom": 0.059, "dopants": {"Eu": {"effective_coordination_number": 5.62, "oxygen_bond_angstrom": 2.352, "share_of_its_oxygens_on_Si": 0.35, "share_of_its_oxygens_on_Hf": 0.5}, "Zr": {"effective_coordination_number": 5.77, "oxygen_bond_angstrom": 2.137, "share_of_its_oxygens_on_Si": 0.45, "share_of_its_oxygens_on_Hf": 0.4}}, "Si_O_Si_bridges": 43, "oxygens_on_one_Si": 10, "O_O_bonds": 0}, "structure_from_the_learned_potentials": {"cell_angstrom": [10.5, 10.5, 29.0], "elements": "O O Si O O O O O O Si Si O Si Si Si O O O Si O O O Si O O O Si Si O O Si O O O Si O Si O O Si O O O O O Si O Si O Si Si O O Si Si Si O O O O O Si O O O O Si Si O O O O Hf O O Hf Hf O O Hf O O O Hf O O O O O O O O O Hf O O O Hf Hf O O Hf O Hf O O Hf O Hf O Hf O O O Hf O Hf Hf O O O O O Hf Hf O Hf Hf Hf Hf O O O O O O Hf O O O O Hf O O O Eu Eu Eu O O O O Eu O Zr O O O O O Zr O Zr O O Zr", "tags": "0111101110000010111110111110000101101110001000100110001101101110110101012112212111112221121122221122211112222121211112222211211211111122112222221111111111111111111111", "positions_angstrom": [[4.499, 5.243, 8.093], [1.713, 2.182, 9.873], [7.872, 4.223, 11.949], [2.229, 9.407, 13.763], [6.1, 8.924, 11.087], [5.368, 9.921, 7.923], [5.415, 8.635, 16.219], [9.124, 8.014, 10.368], [0.179, 6.073, 10.25], [0.792, 3.009, 8.744], [7.914, 2.068, 6.469], [8.447, 5.785, 8.603], [2.76, 0.124, 5.729], [0.438, 2.083, 5.959], [9.102, 6.395, 10.02], [2.792, 8.955, 5.316], [2.698, 5.647, 10.156], [8.253, 10.091, 11.719], [1.472, 5.825, 11.209], [10.229, 8.895, 12.765], [3.701, 2.494, 18.076], [0.823, 3.657, 5.574], [4.603, 8.513, 10.673], [5.968, 1.168, 9.928], [10.494, 10.477, 10.53], [7.42, 2.812, 11.291], [0.184, 3.457, 12.848], [3.788, 9.513, 8.117], [1.086, 4.467, 8.025], [6.609, 2.054, 5.464], [2.963, 7.455, 6.146], [4.809, 7.205, 9.761], [4.731, 3.863, 5.839], [9.123, 3.973, 12.947], [4.249, 5.708, 9.658], [4.02, 1.155, 5.311], [5.015, 4.296, 12.355], [1.8, 6.918, 12.383], [6.912, 8.794, 13.732], [8.201, 5.135, 7.146], [9.337, 1.757, 5.716], [6.716, 5.608, 6.577], [0.251, 1.98, 12.182], [8.079, 3.522, 7.173], [2.84, 0.066, 7.348], [6.01, 0.874, 8.339], [8.204, 5.525, 11.073], [5.057, 2.26, 5.997], [9.622, 5.495, 6.375], [0.325, 1.58, 10.61], [6.126, 1.796, 11.418], [3.342, 8.028, 7.624], [1.396, 0.926, 5.269], [5.08, 5.308, 6.564], [2.79, 7.956, 13.207], [5.23, 2.001, 15.406], [7.493, 1.018, 7.66], [3.901, 8.295, 12.092], [5.045, 4.921, 10.847], [1.676, 6.366, 6.163], [4.927, 2.706, 12.024], [6.84, 9.633, 12.341], [9.946, 2.702, 9.696], [4.261, 6.503, 5.766], [3.685, 9.511, 9.754], [1.111, 4.452, 11.983], [0.707, 5.04, 6.513], [9.602, 9.306, 11.331], [0.707, 1.94, 7.541], [4.062, 4.756, 13.525], [5.08, 1.998, 7.61], [6.129, 0.594, 12.522], [9.023, 4.664, 22.192], [3.848, 10.24, 17.954], [7.358, 10.194, 18.036], [3.772, 2.077, 23.298], [7.272, 2.078, 23.3], [5.546, 2.182, 19.788], [5.521, 6.026, 23.673], [1.955, 8.953, 18.327], [6.707, 2.367, 14.68], [5.544, 7.439, 19.745], [8.964, 7.44, 19.772], [9.043, 8.885, 18.303], [0.268, 8.8, 21.916], [9.024, 3.221, 23.722], [3.771, 8.799, 21.913], [3.875, 5.051, 18.064], [5.224, 3.499, 16.18], [3.776, 6.078, 21.714], [7.222, 4.841, 18.045], [1.973, 7.471, 19.85], [7.266, 8.798, 21.915], [9.016, 9.912, 22.199], [7.27, 6.079, 21.714], [9.017, 0.778, 23.672], [2.006, 4.968, 19.99], [0.236, 6.366, 19.589], [5.519, 9.916, 22.202], [7.276, 3.549, 21.906], [2.021, 3.219, 23.716], [0.291, 1.102, 19.596], [5.536, 10.163, 19.992], [5.481, 3.624, 18.368], [8.973, 4.911, 20.013], [0.272, 6.08, 21.713], [5.524, 4.666, 22.191], [5.52, 0.781, 23.678], [0.268, 7.323, 23.302], [8.967, 10.146, 20.058], [3.77, 7.324, 23.302], [2.066, 10.174, 19.988], [9.016, 8.467, 23.727], [5.532, 4.909, 20.035], [8.977, 3.648, 18.296], [3.67, 7.758, 18.027], [7.254, 6.264, 19.543], [0.27, 2.076, 23.296], [2.019, 6.024, 23.669], [3.774, 3.548, 21.904], [2.02, 0.777, 23.669], [0.268, 0.829, 21.713], [8.759, 9.017, 16.068], [7.289, 1.013, 19.593], [7.266, 7.323, 23.303], [1.981, 9.732, 16.279], [2.068, 3.739, 18.355], [2.019, 9.911, 22.197], [5.509, 8.876, 18.287], [3.741, 6.392, 19.594], [7.28, 7.621, 17.835], [9.056, 2.192, 19.731], [2.001, 2.202, 19.843], [8.849, 3.66, 16.194], [3.778, 0.829, 21.715], [2.019, 8.467, 23.725], [3.767, 1.062, 19.562], [0.277, 7.732, 18.006], [7.267, 0.829, 21.716], [0.272, 3.549, 21.902], [5.517, 8.47, 23.731], [2.023, 4.663, 22.191], [9.02, 6.026, 23.671], [5.522, 3.223, 23.717], [0.116, 5.023, 18.027], [3.822, 5.486, 15.58], [1.349, 1.912, 15.739], [0.03, 5.318, 15.726], [0.624, 7.292, 15.174], [5.692, 0.577, 16.03], [0.645, 3.467, 14.37], [0.415, 2.44, 17.835], [7.999, 0.884, 16.061], [3.674, 1.474, 15.043], [7.185, 7.722, 15.502], [6.604, 4.616, 12.96], [5.964, 5.985, 15.633], [7.311, 2.293, 17.889], [10.152, 0.661, 15.228], [8.428, 6.092, 15.104], [3.832, 9.768, 15.547], [0.168, 10.23, 18.153], [7.189, 4.435, 15.241], [3.529, 7.501, 14.593], [2.042, 4.188, 16.341], [0.281, 9.148, 14.708]]}, "structure_after_r2SCAN": {"cell_angstrom": [10.5, 10.5, 29.0], "elements": "O O Si O O O O O O Si Si O Si Si Si O O O Si O O O Si O O O Si Si O O Si O O O Si O Si O O Si O O O O O Si O Si O Si Si O O Si Si Si O O O O O Si O O O O Si Si O O O O Hf O O Hf Hf O O Hf O O O Hf O O O O O O O O O Hf O O O Hf Hf O O Hf O Hf O O Hf O Hf O Hf O O O Hf O Hf Hf O O O O O Hf Hf O Hf Hf Hf Hf O O O O O O Hf O O O O Hf O O O Eu Eu Eu O O O O Eu O Zr O O O O O Zr O Zr O O Zr", "tags": "0111101110000010111110111110000101101110001000100110001101101110110101012112212111112221121122221122211112222121211112222211211211111122112222221111111111111111111111", "positions_angstrom": [[4.499, 5.243, 8.093], [1.732, 2.171, 9.835], [7.773, 4.347, 11.848], [2.081, 9.461, 13.447], [6.113, 9.041, 10.919], [5.368, 9.921, 7.923], [5.351, 8.623, 15.897], [9.014, 8.112, 10.153], [0.101, 6.183, 10.192], [0.792, 3.009, 8.744], [7.914, 2.068, 6.469], [8.447, 5.785, 8.603], [2.76, 0.124, 5.729], [0.438, 2.083, 5.959], [9.028, 6.484, 9.967], [2.792, 8.955, 5.316], [2.652, 5.772, 9.993], [8.274, 10.219, 11.547], [1.433, 5.869, 11.05], [10.122, 8.775, 12.542], [3.507, 2.312, 17.717], [0.823, 3.657, 5.574], [4.627, 8.544, 10.595], [5.916, 1.194, 9.906], [10.531, 10.446, 10.379], [7.317, 2.949, 11.159], [0.141, 3.481, 12.59], [3.788, 9.513, 8.117], [1.086, 4.467, 8.025], [6.609, 2.054, 5.464], [2.963, 7.455, 6.146], [4.86, 7.241, 9.687], [4.731, 3.863, 5.839], [9.109, 4.035, 12.696], [4.224, 5.774, 9.599], [4.02, 1.155, 5.311], [4.926, 4.348, 12.278], [1.782, 6.933, 12.224], [6.943, 8.843, 13.51], [8.201, 5.135, 7.146], [9.337, 1.757, 5.716], [6.716, 5.608, 6.577], [0.223, 1.944, 12.081], [8.079, 3.522, 7.173], [2.84, 0.066, 7.348], [6.01, 0.874, 8.339], [8.083, 5.707, 11.048], [5.057, 2.26, 5.997], [9.622, 5.495, 6.375], [0.341, 1.535, 10.523], [6.076, 1.886, 11.355], [3.342, 8.028, 7.624], [1.396, 0.926, 5.269], [5.08, 5.308, 6.564], [2.716, 8.023, 13.007], [5.051, 1.987, 15.05], [7.493, 1.018, 7.66], [3.959, 8.273, 12.012], [4.97, 4.945, 10.77], [1.676, 6.366, 6.163], [4.849, 2.746, 11.979], [6.866, 9.731, 12.165], [9.941, 2.686, 9.662], [4.261, 6.503, 5.766], [3.643, 9.526, 9.739], [1.102, 4.427, 11.709], [0.707, 5.04, 6.513], [9.56, 9.331, 11.142], [0.707, 1.94, 7.541], [3.905, 4.84, 13.368], [5.08, 1.998, 7.61], [6.152, 0.669, 12.439], [8.83, 4.481, 21.772], [3.722, 10.069, 17.55], [7.175, 10.048, 17.654], [3.578, 1.894, 22.877], [7.078, 1.895, 22.879], [5.338, 1.976, 19.422], [5.327, 5.843, 23.252], [1.751, 8.787, 17.897], [6.542, 2.419, 14.4], [5.352, 7.24, 19.325], [8.78, 7.251, 19.384], [8.864, 8.727, 17.94], [0.074, 8.618, 21.496], [8.831, 3.039, 23.301], [3.578, 8.617, 21.493], [3.697, 4.867, 17.795], [5.01, 3.432, 15.906], [3.582, 5.895, 21.294], [7.042, 4.695, 17.555], [1.794, 7.319, 19.434], [7.072, 8.616, 21.494], [8.823, 9.73, 21.779], [7.076, 5.897, 21.294], [8.824, 0.595, 23.251], [1.808, 4.822, 19.634], [0.054, 6.22, 19.215], [5.326, 9.733, 21.782], [7.083, 3.367, 21.485], [1.827, 3.036, 23.295], [0.116, 0.927, 19.206], [5.349, 9.972, 19.606], [5.288, 3.431, 18.032], [8.734, 4.724, 19.618], [0.079, 5.897, 21.292], [5.331, 4.483, 21.77], [5.327, 0.598, 23.258], [0.075, 7.14, 22.882], [8.772, 9.966, 19.666], [3.577, 7.141, 22.882], [1.897, 9.992, 19.557], [8.822, 8.285, 23.306], [5.429, 4.713, 19.645], [8.829, 3.456, 17.95], [3.475, 7.563, 17.571], [7.076, 6.08, 19.127], [0.077, 1.894, 22.876], [1.826, 5.841, 23.248], [3.581, 3.365, 21.484], [1.826, 0.594, 23.249], [0.074, 0.646, 21.292], [8.704, 8.867, 15.771], [7.096, 0.844, 19.208], [7.073, 7.141, 22.883], [1.808, 9.705, 15.959], [1.891, 3.57, 18.047], [1.826, 9.728, 21.777], [5.357, 8.717, 17.923], [3.542, 6.261, 19.217], [7.124, 7.484, 17.487], [8.872, 1.989, 19.347], [1.828, 2.014, 19.495], [8.726, 3.432, 15.888], [3.584, 0.646, 21.294], [1.826, 8.284, 23.304], [3.58, 0.876, 19.172], [0.091, 7.562, 17.627], [7.074, 0.647, 21.295], [0.079, 3.366, 21.482], [5.324, 8.288, 23.311], [1.83, 4.48, 21.77], [8.827, 5.843, 23.25], [5.329, 3.041, 23.297], [-0.071, 4.853, 17.722], [3.599, 5.611, 15.442], [1.266, 1.822, 15.366], [-0.097, 5.258, 15.433], [0.688, 7.212, 14.894], [5.519, 0.556, 15.653], [0.601, 3.506, 14.103], [0.232, 2.286, 17.532], [7.871, 0.838, 15.66], [3.522, 1.444, 14.661], [7.064, 7.644, 15.205], [6.507, 4.679, 12.876], [5.788, 5.988, 15.402], [7.097, 2.176, 17.58], [10.016, 0.562, 14.863], [8.274, 5.985, 14.902], [3.736, 9.75, 15.274], [-0.02, 10.056, 17.782], [7.003, 4.381, 15.191], [3.445, 7.675, 14.43], [1.892, 4.083, 16.106], [0.168, 9.069, 14.475]]}, "run_times": ["melt and quench of 2 cells with the learned potential PET-MAD, 64 runs (166 atoms): 3,130 to 5,239 s each on 4 vCPUs (AMD EPYC, Intel Xeon).", "r²SCAN relaxation in VASP, 128 runs (166 atoms): 823 to 12,157 s each on 16 vCPUs (AMD EPYC, Intel Xeon).", "HSE06 single point in VASP, 4 runs (166 atoms): 1,653 to 2,322 s each on 16 vCPUs (AMD EPYC, Intel Xeon)."]}